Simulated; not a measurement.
{"formula": "Pr2Pd2In", "space_group": "P4/mbm", "property": "vacancy", "of": {"defect": "Pr vacancy", "charge": 0}, "method": {"name": "r²SCAN supercell, relaxed in a fixed cell", "program": "our DFT code", "known_error": "In 25 pure metals the vacancy's energy was 0.3 eV from the measured one on average and up to 1.1 eV off; no alloy or metallic compound was checked, and of magnetic compounds only two oxides, whose O vacancies were 0.3 and 0.9 eV too high."}, "notes": ["It is in a supercell of 60 atoms that repeats every 11.1 Å.", "The 4f electrons of Pr are held in the core, so their moments are left out, and their number can't change beside a vacancy.", "In the compound the chemical potential of Pr is at most its element's, and wherever it is lower, the vacancy costs less by as much.", "The remaining notes are on the crystal's structure and ground state.", "Pr is calculated as trivalent, with its 4f electrons held in the core, so their moment and levels are left out. Its PAW file is pslibrary's, regenerated with an added f projector that was set by agreement with VASP."], "caution": "Some of these results are doubtful; see the notes after them.", "structure": {"cell": {"a": 7.858, "c": 3.92}, "sites": [["Pr", "4g", 0.1766, 0.6766, 0], ["Pd", "4h", 0.3738, 0.8738, 0.5], ["In", "2b", 0, 0, 0.5]], "relaxed_in": "r²SCAN", "starting_structure": "a calculated one from the Materials Project"}, "values": {"formation_energy_with_its_atom_put_in_its_element_eV": 3.34, "the_same_with_no_atom_moved_eV": 3.48, "element_as": "double hcp Pr (space group P6_3/mmc)", "change_of_net_moment_without_4f_moments_muB": 0.0}, "ground_state": {"method": "r²SCAN", "program": "our DFT code", "energy_above_hull_meV_per_atom": 0, "magnetic_order_without_4f_moments": "none"}, "notes_on_the_results": {"notes": ["The energy with no atom moved is rough, since it adds the gain by relaxing as found on the relaxation's coarser k-points.", "Relaxing moves the nearest atoms: 6 Pd by 0.04 to 0.18 Å inwards; 4 In by 0.11 Å inwards.", "The final run's finer k-points lowered the vacancy's energy by 0.09 eV, which is included. A learned potential (PET-OMat) gave DFT its first guess, and found no other low minimum by pushing the atoms around this vacancy."]}, "run_times": {"this_property": ["The learned potential PET-OMat, relaxations of a supercell with a vacancy (59 atoms, 1 defect position): 39 s on 16 vCPUs (AMD EPYC).", "Our DFT code, r²SCAN relaxation in a fixed cell, 2 runs (3×3×3 k-mesh): 37 s (60 atoms, 3 steps) and 47 s (59 atoms, 4 steps) on 16 vCPUs (AMD EPYC).", "Our DFT code, r²SCAN single point, 4 runs (59 atoms): from 30 s (3×3×3 k-mesh) to 6.4 min (3×3×3 k-mesh, spin-polarised) on 16 vCPUs, summing to 9.7 min.", "Our DFT code, r²SCAN single point, 2 runs (10 atoms): 6 s (162 k-points) and 11 s (576 k-points) on 4 vCPUs (AMD EPYC).", "Together these used 3.2 vCPU-hours.", "Its runs, timed or not, include those on the perfect crystal, but not any shared ones behind its element's energy."]}}